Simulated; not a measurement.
{"formula": "SrY2Ag2", "space_group": "P4/mbm", "property": "Bader charges", "method": {"name": "r²SCAN, with Bader's analysis of the density", "program": "our DFT code", "known_error": "In our tests on over 100 crystals, our DFT code's and VASP's mean charges of an element differed by 0.01 e in the median, and by about 0.3 e at most, in perchlorates, where our DFT code's match a calculation with all the electrons."}, "notes": ["A Bader charge is not an oxidation state: in a salt it's usually smaller, and in an alloy it also counts how the atoms share the space.", "Our own script averages the atoms' charges, and gives any maximum of the density on a bond between two like atoms of a non-metal or metalloid to those atoms.", "Electrons between the atoms, as in an electride, count as an atom's unless the density has a maximum there."], "values": {"mean_charges_e": {"Sr": 1.03, "Y": 1.37, "Ag": -1.88}, "mean_basin_volumes_Å3": {"Sr": 23.7, "Y": 22.0, "Ag": 37.3}}, "structure": {"cell": {"a": 8.466, "c": 3.97}, "sites": [["Sr", "2a", 0, 0, 0], ["Y", "4h", 0.1539, 0.6539, 0.5], ["Ag", "4g", 0.3723, 0.8723, 0]], "relaxed_in": "r²SCAN", "starting_structure": "a calculated one from the Alexandria database"}, "ground_state": {"method": "r²SCAN", "program": "our DFT code", "energy_above_hull_meV_per_atom": 134, "magnetic_order": "none"}, "run_times": {"this_property": ["Our DFT code, r²SCAN single point with Bader charges (10 atoms, 350 k-points): 34 s on 4 vCPUs (Intel Xeon)."]}}